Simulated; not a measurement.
{"formula": "Hf2Au", "space_group": "I4/mmm", "property": "relaxed structure and ground state", "method": {"name": "r²SCAN", "program": "dft", "spin_orbit_shift_from": {"band gap": "r²SCAN+SOC", "formation energy": "r²SCAN+SOC"}, "in_general": "The crystal is relaxed with density functional theory in a plane-wave PAW code, using r²SCAN, a meta-GGA functional, with spin. DFT starts from a learned potential's guess (PET-MAD or PET-OMat) where that lies near the starting structure, and from the starting structure too where the guess goes far. A few collinear magnetic orders are tried wherever a moment survives, and the relaxation keeps the starting symmetry unless such an order lowers it. All this is at 0 K, for perfectly ordered crystals, without zero-point energy, spin–orbit coupling, a Hubbard U or long-range dispersion forces.", "caveats": ["In tests, the formation energies of hafnium's oxides and nitrides differed by up to 0.07 eV per atom between programs that used the same functional."]}, "values": {"volume_Å3_per_atom": 20.3, "density_g_per_cm3": 15.11, "formation_energy_eV_per_atom": -0.461, "cohesive_energy_eV_per_atom": 5.84, "band_gap_eV": 0.0, "formation_energy_with_spin_orbit_eV_per_atom": -0.478, "band_gap_with_spin_orbit_eV": 0.0, "magnetic_order": "none"}, "structure": {"cell": {"a": 3.228, "c": 11.683}, "sites": [["Hf", "4e", 0, 0, 0.338], ["Au", "2a", 0, 0, 0]], "relaxed_in": "r²SCAN", "starting_structure": "a measured one from the Crystallography Open Database", "before_relaxation": {"space_group": "I4/mmm", "cell": {"a": 3.231, "c": 11.606}, "sites": [["Hf", "4e", 0, 0, 0.34], ["Au", "2a", 0, 0, 0]]}}, "measured": ["Measured at an unlisted temperature: a = 3.231 Å and c = 11.606 Å (Transactions of the Metallurgical Society of AIME 224, 195, 1962; COD 1510176). The relaxed volume is 0.5% larger. In the measured cell, the relaxed fractional coordinates put every atom within 0.03 Å of its measured place."], "notes_on_the_results": {"notes": ["Relaxed Hf₂Au: space group I4/mmm, 3 atoms in the primitive cell, 20.30 Å³ per atom, 15.11 g/cm³", "Neighbours: Hf has 4 Au at 2.97 Å and 9 Hf (4 at 3.07, 4 at 3.23 and 1 at 3.78 Å). Au has 8 Hf at 2.97 Å and 4 Au at 3.23 Å [cuboctahedron].", "Formation energy: −0.461 eV per atom, from hcp Hf (space group P6_3/mmc) and fcc Au (space group Fm-3m).", "Magnetism: no moments. No lower state came from starting with parallel spins.", "Band gap (r²SCAN): none, so it is a metal. The density of states at the Fermi level, averaged over about 0.1 eV, is 0.28 per eV per atom.", "In r²SCAN it is a metal with spin–orbit coupling and without it. The coupling hardly changes the density of states at the Fermi level.", "In r²SCAN the coupling lowers the formation energy by 0.017 eV per atom, to −0.478."]}, "run_times": {"this_calculation": ["r²SCAN single point, 4 runs (3 atoms): from 5 s (512 k-points, light settings) to 7 s (512 k-points, spin-polarised, light settings) on 4 vCPUs (AMD EPYC), summing to 24 s.", "r²SCAN relaxation (3 atoms, 800 k-points, 5 steps): 8 s on 4 vCPUs (AMD EPYC).", "r²SCAN relaxation (3 atoms, 3,456 k-points, 4 steps): 9 s on 16 vCPUs (AMD EPYC).", "r²SCAN single point with band energies (3 atoms, 800 k-points, bands at 278 k-points): 11 s on 4 vCPUs (AMD EPYC).", "r²SCAN single point with density of states (3 atoms, 3,087 k-points): 13 s on 4 vCPUs (AMD EPYC).", "r²SCAN+SOC single point with density of states (3 atoms, 3,087 k-points): 46 s on 16 vCPUs (Intel Xeon).", "Together these used 18 vCPU-minutes."]}}